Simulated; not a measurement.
{"formula": "Sr3Co4Ge4", "space_group": "I-43m", "property": "relaxed structure and formation energy", "method": {"name": "r²SCAN", "program": "dft", "known_error": "On magnetic metals in our tests, it missed measured formation enthalpies by 0.08 eV per atom and volumes by 2% on average. Its competing phases and elements may have used any of our builds. Put on one zero, their energies agreed within 0.13 meV per atom in nine of ten, but about one magnetic run in fifty ended in another state."}, "notes": ["A learned potential took the relaxation's first steps, and DFT finished it. No distortion of lower symmetry was looked for, except any that an order of spins or orbitals brings, so the crystal may be unstable against one.", "The hull is built from a list of measured and predicted phases of these elements, in the same method. Most of those were relaxed by a learned potential and then loosely by DFT, which in a few left the potential's cell as it was.", "In our tests the cohesive energies of 22 transition metals missed by 0.4 eV per atom on average, and a compound carries its elements' errors in proportion.", "The formation energy is relative to fcc Sr (ferromagnetic in r²SCAN, unlike the real metal; the moments lower that metal by about 8 meV per Sr atom), ferromagnetic fcc Co (lower in r²SCAN than its usual form) and diamond Ge.", "Our list of phases has no other structure of this formula, so none was compared.", "r²SCAN puts the magnetic metals Cr, Fe and Co too low in energy beside many of their compounds, so one that has been made can seem unstable, most of all where that element is among its competing phases. In our tests, the formation energies of CoSb, Co₂P, Zr₂Co, HfCo₂, FeGe, FeSi and Cr₃Si lay about 0.1 to 0.2 eV per atom above measured ones, but those of Pt's alloys with Cr or Fe (CrPt₃, FePt, FePt₃ and Fe₃Pt) lay about as far below.", "r²SCAN can give a metal moments that are too large, or that the real one lacks, and can choose the wrong order."], "caution": "Some of these results are doubtful; see the notes after them.", "values": {"formation_energy_eV_per_atom": -0.343, "energy_above_hull_meV_per_atom": 84, "cohesive_energy_eV_per_atom": 3.96, "band_gap_eV": 0.0, "states_at_fermi_level_per_eV_per_atom": 0.27, "unenhanced_sommerfeld_coefficient_mJ_per_K2_per_mol_of_atoms": 0.64, "density_g_per_cm3": 6.22, "volume_Å3_per_atom": 19.15, "magnetic_order": "antiferromagnetic", "kind_of_order_is_decided_in_this_method": true, "net_moment_μB_per_formula_unit": 0.0, "dimensions_of_bonding": 3, "is_polar": false, "nearest_neighbours_Å": {"Co–Ge": 2.37, "Sr–Ge": 3.07}, "neighbours": {"Sr": "8 Ge (4 at 3.07 and 4 at 3.60 Å), 4 Co at 3.10 Å and 4 Sr at 3.75 Å", "Co": "4 Ge (1 at 2.37 and 3 at 2.45 Å), 3 Co at 2.75 Å and 3 Sr at 3.10 Å", "Ge": "4 Co (1 at 2.37 and 3 at 2.45 Å) and 6 Sr (3 at 3.07 and 3 at 3.60 Å)"}, "shortest_distances_of_other_pairs_Å": {"Ge–Ge": 3.97}, "lowest_mixture_of_other_formulas": [{"formula": "SrCo2Ge2", "space_group": "I4/mmm", "share_of_atoms": 0.455, "formation_energy_eV_per_atom": -0.362, "structure_is_from": "the Materials Project"}, {"formula": "SrGe", "space_group": "Cmcm", "share_of_atoms": 0.364, "formation_energy_eV_per_atom": -0.721, "structure_is_from": "the Materials Project"}, {"formula": "Co", "share_of_atoms": 0.182}], "energy_above_that_mixture_meV_per_atom": 84}, "structure": {"cell": {"a": 7.496}, "sites": [["Sr", "6b", 0, 0.5, 0.5], ["Co", "8c", 0.1299, 0.1299, 0.1299], ["Ge", "8c", 0.3127, 0.3127, 0.3127]], "relaxed_in": "r²SCAN", "before_relaxation": {"source": "a calculated one from the Alexandria database", "space_group": "I-43m", "cell": {"a": 7.481}, "sites": [["Sr", "6b", 0, 0.5, 0.5], ["Co", "8c", 0.1242, 0.1242, 0.1242], ["Ge", "8c", 0.3101, 0.3101, 0.3101]]}}, "notes_on_the_results": {"notes": ["The states at the Fermi level are averaged over about 0.1 eV. Its bands overlap so little that this average may be what gives it most of them, so they and the Sommerfeld coefficient are only rough.", "The relaxed crystal is itself among the listed phases, one from Alexandria.", "It has no gap, as the valence and conduction bands overlap, by at least 0.19 eV."]}, "run_times": {"relaxation_and_ground_state": ["The learned potential PET-OMat, first guess at the structure, which DFT may not use (11 atoms): 12 s on 4 vCPUs (AMD EPYC).", "r²SCAN single point, 11 runs: from 9 s (11 atoms, 6×6×6 k-mesh, light settings) to 36 s (11 atoms, 6×6×6 k-mesh, spin-polarised, light settings) on 4 vCPUs (AMD EPYC), summing to 4.0 min.", "r²SCAN single point, 7 runs (22 atoms, spin-polarised): from 15 s to 53 s (both of those: 108 k-points, light settings) on 16 vCPUs (AMD EPYC), summing to 3.3 min.", "r²SCAN relaxation, 5 runs (spin-polarised): from 11 s (11 atoms, 6×6×6 k-mesh, 5 steps) to 25 s (11 atoms, 6×6×6 k-mesh, 6 steps) on 16 vCPUs (AMD EPYC), summing to 96 s.", "r²SCAN single point with band energies, 4 runs (22 atoms, 256 k-points, spin-polarised): from 32 s (bands at 6 k-points) to 71 s (bands at 86 k-points) on 16 vCPUs (AMD EPYC), summing to 3.2 min.", "Together these used 2.5 vCPU-hours."]}}